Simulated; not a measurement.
{"formula": "NiRh4Ga3", "space_group": "Pmmm", "property": "Bader charges", "method": {"name": "r²SCAN, with Bader's analysis of the density", "program": "our DFT code", "known_error": "In our tests on over 100 crystals, our DFT code's and VASP's mean charges of an element differed by 0.01 e in the median, and by about 0.3 e at most, in perchlorates, where our DFT code's match a calculation with all the electrons."}, "notes": ["Sites are numbered by element in the order of the structure's list, and are given only where an element's atoms differ by 0.05 e or more.", "A Bader charge is not an oxidation state: in a salt it's usually smaller, and in an alloy it also counts how the atoms share the space.", "Our own script averages the atoms' charges, and gives any maximum of the density on a bond between two like atoms of a non-metal or metalloid to those atoms.", "Electrons between the atoms, as in an electride, count as an atom's unless the density has a maximum there.", "The remaining notes are on the crystal's structure and ground state.", "r²SCAN can give a metal moments that are too large, or that the real one lacks, and can choose the wrong order."], "values": {"mean_charges_e": {"Ni": 0.28, "Rh": -0.58, "Ga": 0.68}, "charges_of_unlike_sites_e": {"Rh1": -0.49, "Rh2": -0.64, "Rh3": -0.59}, "mean_basin_volumes_Å3": {"Ni": 10.6, "Rh": 15.9, "Ga": 10.6}}, "structure": {"cell": {"a": 2.991, "b": 4.202, "c": 8.429}, "sites": [["Ni", "1a", 0, 0, 0], ["Rh", "1f", 0.5, 0.5, 0], ["Rh", "1h", 0.5, 0.5, 0.5], ["Rh", "2s", 0.5, 0, 0.2528], ["Ga", "1c", 0, 0, 0.5], ["Ga", "2r", 0, 0.5, 0.2417]], "relaxed_in": "r²SCAN", "starting_structure": "a calculated one from the Alexandria database"}, "ground_state": {"method": "r²SCAN", "program": "our DFT code", "energy_above_hull_meV_per_atom": 13, "magnetic_order": "ferromagnetic"}, "notes_on_the_results": {"notes": ["The remaining notes are on the crystal's structure and ground state.", "The crystal lies 13 meV per atom above another structure of this formula, one built by analogy with a form of ErRh₄Ga₃, in space group R-3m."]}, "run_times": {"this_property": ["Our DFT code, r²SCAN single point with Bader charges (8 atoms, 864 k-points, spin-polarised): 49 s on 16 vCPUs (AMD EPYC)."]}}